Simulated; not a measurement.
{"formula": "CaYCuTe3", "space_group": "Cmcm", "property": "refractive index and optical absorption", "method": {"name": "r²SCAN+rVV10 by independent particles, moved to HSE06's gap, without excitons, local fields, phonons or spin–orbit coupling", "program": "dft", "known_error": "In our tests on 54 crystals with direct gaps over 1.2 eV, it missed the refractive index measured below the gap by 3% on average, while Abbe numbers were about a quarter too high, and absorption near the edge was often only half the measured."}, "notes": ["If p, d or f levels of Te form a band edge, spin–orbit coupling mixes them, which can brighten a weak or forbidden transition, though not one that parity forbids, and can shrink the spread between polarisations.", "The onsets share the error of HSE06's gap. In our tests on 80 compounds of Cu or Ag, HSE06 missed the measured gap by 0.35 eV on average, and was usually too narrow.", "Coordinates of k are in the reciprocal axes of the conventional cell.", "The remaining notes are on the crystal's structure and ground state.", "r²SCAN+rVV10 puts Cu's and Ag's filled d levels too high, so such a compound's gap is typically 0.6 to 1.1 eV too narrow, and can close.", "With spin–orbit coupling a gap in r²SCAN+rVV10 is usually too narrow, so it needn't be nearer the real one than the gap without."], "caution": "Some of these results are doubtful; see the notes after them.", "values": {"refractive_index_at_long_wavelengths": 2.93, "electronic_permittivity": 8.6, "refractive_index_at_589_nm": 3.38, "refractive_index_at_589_nm_by_polarisation": {"along a": 3.32, "along b": 3.4, "along c": 3.41}, "birefringence_at_long_wavelengths": 0.032, "birefringence_at_589_nm": 0.086, "abbe_number": null, "onset_of_direct_absorption_at_1_per_μm_eV": 1.76, "onset_above_band_gap_eV": 0.63, "onset_of_direct_absorption_at_10_per_μm_eV": 2.77, "direct_absorption_at_589_nm_per_μm": 2.3, "efficiency_of_an_ideal_solar_cell_0.5_μm_thick_by_direct_absorption_percent": 17.4}, "structure": {"cell": {"a": 4.232, "b": 14.117, "c": 11.276}, "sites": [["Ca", "4c", 0, 0.2402, 0.25], ["Y", "4a", 0, 0, 0], ["Cu", "4c", 0, 0.5264, 0.25], ["Te", "4c", 0, 0.9127, 0.25], ["Te", "8f", 0, 0.3555, 0.5709]], "relaxed_in": "r²SCAN+rVV10", "starting_structure": "a calculated one from the Alexandria database"}, "ground_state": {"method": "r²SCAN+rVV10", "program": "dft", "energy_above_hull_meV_per_atom": 16, "magnetic_order": "none"}, "notes_on_the_results": {"notes": ["Every transition is moved up by 0.43 eV, which makes the least direct gap 1.48 eV, as in HSE06. The band gap in HSE06 is 1.13 eV, and without phonons nothing is absorbed between the two.", "The transition across r²SCAN+rVV10's least direct gap, at a point near k = (0, 0.78, 0), is weak: its Kane energy 2|p|²/m is 0.07 eV, as a mean over polarisations (0.14 along a, 0.00 along b and 0.06 along c). That is summed over the 2 transitions within about 0.03 eV of the lowest. The first transition at that point whose mean Kane energy is 1 eV or more lies 1.35 eV higher.", "Some polarisation reaches 1 per μm at 1.55 eV, and at 2.26 eV all of them do, a spread of 0.70 eV. By axis, it is first reached at 1.55 eV along a, 1.80 eV along b and 2.26 eV along c.", "Up to 8 eV, the mean ε₂, smoothed by 0.1 eV, has peaks of 13 at 3.3 eV, 12 at 3.9 eV and 9.7 at 5.1 eV.", "Light of 589 nm lies above the direct gap, so the index there is the real part of a complex one, which we haven't tested and which can change fast with the wavelength. The mean index rises by 0.3797 from 656 to 486 nm, for an Abbe number of 6.3, which doesn't count, since the crystal absorbs at or near those wavelengths.", "Sunlight (AM1.5G) offers 43.5 mA/cm² above the band gap of 1.13 eV, of which a film 500 nm thick on a mirror, with no reflection at its front, absorbs 23.1 by direct transitions. With only the radiative loss of a perfect absorber with that gap, a film's efficiency would be 17.4%. With so indirect a gap a real film also absorbs with a phonon's help, as silicon does, and could be far more efficient.", "Spin–orbit coupling, which is left out, narrows the least direct gap by 0.23 eV, and may move the onsets by as much. The absorption at 589 nm could then be much stronger."]}, "run_times": {"this_property": ["HSE06 single point with band energies (12 atoms, 81 k-points, bands at 4 k-points): 46 s on 16 vCPUs (AMD EPYC).", "HSE06 single point (12 atoms, 81 k-points): 27 s on 16 vCPUs (AMD EPYC).", "r²SCAN+rVV10 single point with independent-particle optics (12 atoms, 120 k-points, 60-point k-mesh for the optics, 169 bands, k·p interpolation between the k-points): 88 s on 4 vCPUs (AMD EPYC).", "r²SCAN+rVV10 single point with independent-particle optics (12 atoms, 120 k-points, 1 k-point for the optics, 39 empty bands): 45 s on 4 vCPUs (AMD EPYC).", "Together these used 28 vCPU-minutes."]}}